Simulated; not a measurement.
{"formula": "Ba4Mg3In", "space_group": "P4/mmm", "property": "relaxed structure and formation energy", "method": {"name": "r²SCAN", "program": "dft", "known_error": "On alloys and other crystals with few anions or none in our tests, it missed measured formation enthalpies by 0.05 eV per atom and volumes by 1.5% on average. Its competing phases and elements may have used any of our builds. Put on one zero, their energies agreed within 0.13 meV per atom in nine of ten, but about one magnetic run in fifty ended in another state."}, "notes": ["A learned potential took the relaxation's first steps, and DFT finished it. No distortion of lower symmetry was looked for, except any that an order of spins or orbitals brings, so the crystal may be unstable against one.", "The hull is built from a list of measured and predicted phases of these elements, in the same method. Most of those were relaxed by a learned potential and then loosely by DFT, which in a few left the potential's cell as it was.", "The states at the Fermi level are averaged over about 0.1 eV.", "A label such as Ba1 counts that element's sites, in the structure's order.", "The formation energy is relative to bcc Ba, hcp Mg and tetragonal In.", "Our list of phases has no other structure of this formula, so none was compared."], "structure": {"cell": {"a": 4.325, "c": 17.544}, "sites": [["Ba", "2g", 0, 0, 0.1278], ["Ba", "2g", 0, 0, 0.3833], ["Mg", "1c", 0.5, 0.5, 0], ["Mg", "2h", 0.5, 0.5, 0.2531], ["In", "1d", 0.5, 0.5, 0.5]], "relaxed_in": "r²SCAN", "before_relaxation": {"source": "a calculated one from the Alexandria database", "space_group": "P4/mmm", "cell": {"a": 4.306, "c": 17.624}, "sites": [["Ba", "2g", 0, 0, 0.1278], ["Ba", "2g", 0, 0, 0.3818], ["Mg", "1c", 0.5, 0.5, 0], ["Mg", "2h", 0.5, 0.5, 0.2526], ["In", "1d", 0.5, 0.5, 0.5]]}}, "values": {"formation_energy_eV_per_atom": -0.174, "energy_above_hull_meV_per_atom": 55, "cohesive_energy_eV_per_atom": 2.13, "band_gap_eV": 0.0, "states_at_fermi_level_per_eV_per_atom": 0.76, "unenhanced_sommerfeld_coefficient_mJ_per_K2_per_mol_of_atoms": 1.8, "density_g_per_cm3": 3.73, "volume_Å3_per_atom": 41.02, "magnetic_order": "none", "dimensions_of_bonding": 3, "is_polar": false, "nearest_neighbours_Å": {"Ba–In": 3.68, "Ba–Mg": 3.77}, "neighbours": {"Ba1": "8 Mg (4 at 3.77 and 4 at 3.79 Å) and 4 Ba at 4.33 Å", "Ba2": "4 In at 3.68 Å, 4 Mg at 3.82 Å and 5 Ba (1 at 4.10 and 4 at 4.33 Å)", "Mg1": "8 Ba at 3.79 Å", "Mg2": "8 Ba (4 at 3.77 and 4 at 3.82 Å)", "In": "8 Ba at 3.68 Å [cube]"}, "lowest_mixture_of_other_formulas": [{"formula": "BaMg2", "space_group": "P6_3/mmc", "share_of_atoms": 0.554, "formation_energy_eV_per_atom": -0.097, "structure_is_from": "the Materials Project"}, {"formula": "Ba28In11", "space_group": "Imm2", "share_of_atoms": 0.424, "formation_energy_eV_per_atom": -0.395, "structure_is_by_analogy": true}, {"formula": "Ba2MgIn", "space_group": "Cmcm", "share_of_atoms": 0.022, "formation_energy_eV_per_atom": -0.375, "structure_is_from": "Alexandria"}], "energy_above_that_mixture_meV_per_atom": 55}, "notes_on_the_results": {"notes": ["The relaxed crystal is itself among the listed phases, one from Alexandria.", "No moments survive from a start with parallel spins. The first, coarse run had moments, which died in the relaxation."]}, "run_times": {"relaxation_and_ground_state": ["The learned potential PET-MAD, first guess at the structure, which DFT may not use (8 atoms): 14 s on 4 vCPUs (AMD EPYC).", "r²SCAN single point, 3 runs (8 atoms): from 8 s (98 k-points, spin-polarised, light settings) to 18 s (32 k-points, spin-polarised) on 4 vCPUs (AMD EPYC), summing to 35 s.", "r²SCAN relaxation, 3 runs (8 atoms): from 12 s (256 k-points, 4 steps) to 18 s (144 k-points, spin-polarised, 5 steps) on 16 vCPUs (AMD EPYC), summing to 46 s.", "r²SCAN single point with band energies (8 atoms, 243 k-points, bands at 100 k-points): 9 s on 16 vCPUs (AMD EPYC).", "Together these used 18 vCPU-minutes."]}}